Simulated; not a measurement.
{"fragment": "MoO2(NH2)Br2", "formula": "MoH2NO2Br2", "face": "β-Mo₂N(001)", "about": "Part of a network of reactions for the thermal atomic layer deposition of Mo2N on itself. The slab was cut from the crystal at rev-vdW-DF2's lattice (a = 4.244, c = 7.987 Å), and is 10.3 Å thick, with its lowest 67% of atoms held and Mo and N outermost. In rev-vdW-DF2 it had the lowest surface energy of 12 endings with the film's own formula, of 8 low-index faces that aren't polar, each in its smallest cell. In rev-vdW-DF2's tests of this slab with Cl, CO and an adatom, a finer k-mesh than the energies' moved an energy of adsorption by up to 0.03 eV (1.3%), a wider cell (where the site was the same) by 0.01 eV (0.4%), and more held layers by 0.01 eV (0.6%), where the percentages are of those energies' mean size. In rev-vdW-DF2 3.5% of the bulk crystal's phonon modes are imaginary, down to 125i cm⁻¹, so it may distort, though this slab didn't. By that functional's static energies this ending would take up more N wherever the film is stable, so a lone fragment here binds to a face that would probably be partly covered. Vibrations are taken on a rigid slab, so by the reduced mass the stretch of a bond to one of its N, other than H's, can be a quarter or more too low. The film is taken to be this form of the crystal, though it may grow in another, or be amorphous.", "method": "Plane-wave PAW DFT. rev-vdW-DF2 made the structures and vibrations, from starts that learned potentials proposed, and r²SCAN+rVV10, optB88-vdW and RPBE are single points on those structures. optB88-vdW is close kin to rev-vdW-DF2, so their agreement shows little, and RPBE has no dispersion, so it binds large fragments too weakly. A star marks what is adsorbed. Each fragment is alone in its cell on a clean face, where a film that grows is crowded and rough. Energies are electronic, with no zero-point energy unless they say so. The slab is Mo72N36, with its lowest 72 atoms held, in a cell of 1.08 nm² by 27.5 Å, with a dipole correction. Its k-mesh is 2×2 shifted for structures and 3×3 shifted for energies, which are extrapolated from a Gaussian smearing of 0.2 eV. Each energy had a search for lower electronic states. rev-vdW-DF2's also tested for a magnet, and the other methods have spin only where it found one. Free molecules and solids were relaxed in rev-vdW-DF2 too, in cells and meshes of their own, and each method has one cutoff for them and the slab. Atoms count as bonded within 1.22 times the sum of their covalent radii plus 0.1 Å, and hollows of different stacking aren't told apart. Wavenumbers are with the slab held still, so by the reduced mass the stretch of a bond to one of its atoms is too low, by up to about half where that atom is much the lighter.", "search": "The learned potential PET-MAD relaxed 112 starts, which were made by docking it at random sites. It then tried 96 changes to the lowest. Another learned potential relaxed 144 more starts. DFT relaxed 4 of the proposed structures.", "known_errors": ["Against 9 binding energies of H, O and small molecules on Ru, Rh and Ir, derived from measurements, the mean absolute error was 0.33 eV (29% of the mean size) in rev-vdW-DF2, 0.49 (43%) in r²SCAN+rVV10, 0.33 (29%) in optB88-vdW and 0.29 (25%) in RPBE. In rev-vdW-DF2, all of them were too strong. RPBE's error is mostly that of NH₃ and two alkanes, which it binds too weakly or not at all. In rev-vdW-DF2, 7 differences between them of over 0.2 eV (0.61 on average) were 25% off, and 100% had the right sign. So rev-vdW-DF2 missed our pass mark (0.2 eV and 25%, with differences under 50% off and 85% right in sign). Trends between faces are barely tested. No measured case had a halogen, a precursor or a large ligand, or was on Mo or a compound.", "In all 26 whole reactions that were checked against tabulated enthalpies (of metal halides, carbonyls and RuO₄), all four methods put the way from the gaseous precursor to the film too far uphill, by a mean 1.6 to 1.9 eV a molecule (47% to 57% of the mean size). Their spread doesn't show this error, and how it's shared among the steps is unknown.", "A random 75 early fragments were searched again, about three times as hard and from another seed. In rev-vdW-DF2 that found a state over 0.1 eV lower (3% of a mean formation energy) in 6 of them, by at most 0.8 eV. The larger ones among them had had about 50 to 65 starts on PET-MAD, where later ones have 112."], "first_starts_that_became_something_else_on_PET-MAD": {"MoO2(NH2)Br* + Br*": 38, "MoO2(NH2)* + 2 Br*": 28, "MoO2Br* + NH2* + Br*": 5, "MoO(NH2)Br2* + O*": 1, "others": 1}, "formation_energy_eV": {"reaction": "Mo(solid) + 2 HBr(g) + NH3(g) + 2 H2O(g) → MoO2(NH2)Br2* + 3.5 H2(g)", "rev-vdW-DF2": -6.53, "r²SCAN+rVV10": -7.05, "optB88-vdW": -6.94, "RPBE": -4.56, "range": "2.49 eV, 40% of their mean size (0.52 eV without RPBE)", "signs": "agree"}, "in_rev-vdW-DF2": {"bonded": "Mo to 4 Mo; Br to 1 Mo; N to 1 Mo; O to 1 Mo (×2)", "bonds_to_the_slab_Å": {"Mo1–Mo(s)": [2.73, 2.8, 2.91, 3.11], "Br3–Mo(s)": [2.57], "N4–Mo(s)": [2.12], "O7–Mo(s)": [2.0], "O8–Mo(s)": [1.93]}, "own_bonds_Å": {"Mo1–Br2": 2.54, "Mo1–Br3": 2.9, "Mo1–N4": 2.16, "N4–H5": 1.02, "N4–H6": 1.02, "Mo1–O7": 1.82, "Mo1–O8": 1.91}, "bader_charge_e": -1.6, "bader_charges_e": {"Mo1": 1.66, "Br2": -0.47, "Br3": -0.49, "N4": -1.18, "H5": 0.38, "H6": 0.38, "O7": -0.91, "O8": -0.95}, "work_function_eV": {"clean": 4.15, "with_it": 5.44}, "d_band_centre_of_the_bonded_atoms_when_clean_eV": -0.3, "largest_move_of_a_slab_atom_Å": 0.17, "wavenumbers_cm-1": "35 48 68 75 115 136 147 170 203 235 250 288 399 433 483 511 586 639 686 722 773 1495 3360 3438", "poses_and_their_eV_above_it_on_the_structures_mesh": [["Mo to 4 Mo; Br to 1 Mo; N to 1 Mo; O to 1 Mo (×2)", 0.0], ["Mo to 4 Mo; Br to 1 Mo; N to 1 Mo; O to 1 Mo (×2)", 0.04], ["Mo to 4 Mo; Br to 1 Mo; N to 1 Mo; O to 1 Mo (×2)", 0.15], ["Mo to 4 Mo; Br to 1 Mo; N to 1 Mo; O to 1 Mo (×2)", 0.28]], "structure_Å": "Mo1 0.00 0.00 1.80; Br2 0.05 0.07 4.34; Br3 -2.01 -2.05 2.22; N4 1.28 -1.73 1.96; H5 2.11 -1.50 2.51; H6 0.85 -2.56 2.39; O7 1.37 1.19 1.72; O8 -1.55 1.12 1.80; Mo(s) -1.57 -1.69 -0.29; Mo(s) 1.41 1.24 -0.28; Mo(s) -1.50 1.23 -0.13; Mo(s) 1.35 -1.66 -0.17"}, "run_times": ["a search for a fragment's poses with the learned potential PET-MAD (116 atoms): 1,817 s on 16 vCPUs (AMD EPYC).", "relaxations with a learned potential, and not DFT (116 atoms): 30 s on one shared H100.", "rev-vdW-DF2 relaxation of a slab, 5 runs (108 to 116 atoms): 56 to 344 s each on 16 vCPUs (AMD EPYC, Intel Xeon).", "rev-vdW-DF2 single point on a slab, with a search for lower electronic states, 3 runs (108 to 116 atoms): 31 to 1,487 s each on 16 vCPUs (AMD EPYC, Intel Xeon).", "r²SCAN+rVV10 single point on a slab, with a search for lower electronic states, 2 runs (108 to 116 atoms): 227 to 231 s each on 16 vCPUs (AMD EPYC).", "optB88-vdW single point on a slab, with a search for lower electronic states, 2 runs (108 to 116 atoms): 95 to 101 s each on 16 vCPUs (AMD EPYC, Intel Xeon).", "RPBE single point on a slab, with a search for lower electronic states, 2 runs (108 to 116 atoms): 122 to 125 s each on 16 vCPUs (Intel Xeon).", "rev-vdW-DF2 force constants of an adsorbate by finite differences in the DFT code, 2 runs (116 atoms): 979 to 1,150 s each on 16 vCPUs (Intel Xeon)."]}